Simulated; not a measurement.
{"formula": "ScNb2Al", "space_group": "P4/mmm", "property": "plasma frequency and Fermi velocity", "method": {"name": "r²SCAN", "program": "The DFT code and BoltzTraP2 26.3.1", "known_error": "In our tests on 28 metals, its plasma frequencies missed the measured ones by 13% in the median and were mostly too high, most of all in the magnets Fe and FeSn, at 1.7 and 2.6 times the measured."}, "notes": ["BoltzTraP2 interpolated the bands from 612 irreducible k-points. The sums over the Fermi surface are at 300 K, without spin–orbit coupling. The plasma frequency is Drude's, unscreened. All electrons are taken to have one mean free path λ, which isn't calculated. Correlations that make electrons heavier are left out."], "structure": {"cell": {"a": 4.009, "c": 4.579}, "sites": [["Sc", "1a", 0, 0, 0], ["Nb", "2e", 0, 0.5, 0.5], ["Al", "1c", 0.5, 0.5, 0]], "relaxed_in": "r²SCAN", "starting_structure": "a calculated one from the Alexandria database"}, "values": {"plasma_frequency_eV": 3.47, "rms_fermi_velocity_1e5_m_per_s": 3.84, "resistivity_times_mean_free_path_1e-16_ohm_m2": 17.1, "lowest_plasma_frequency_eV": 3.32, "highest_plasma_frequency_eV": 3.76, "resistivity_times_mean_free_path_along_best_axis_1e-16_ohm_m2": 15.2, "resistivity_times_mean_free_path_along_worst_axis_1e-16_ohm_m2": 18.3}, "ground_state": {"method": "r²SCAN", "program": "dft", "energy_above_hull_meV_per_atom": 112, "magnetic_order": "none"}, "notes_on_the_results": {"notes": ["The plasma frequency is 3.32 eV in the ab plane and 3.76 along c, with a root mean square of 3.47. On their own k-mesh, these sums have 0.58 states per eV and atom at the Fermi level.", "The resistivity times λ is 18.3 × 10⁻¹⁶ Ω m² in the ab plane and 15.2 along c, with a harmonic mean of 17.1."]}, "run_times": {"this_property": ["r²SCAN single point with band energies, 5 runs (4 atoms, 588 k-points): from 6 s (bands at 100 k-points) to 16 s (bands at 612 k-points) on 4 vCPUs, summing to 47 s.", "BoltzTraP2, band interpolation and Boltzmann transport, 3 runs (4 atoms, 5 bands): from 4 s (100 irreducible k-points) to 7 s (612 irreducible k-points) on 4 vCPUs (Intel Xeon), summing to 16 s.", "Together these used 4.2 vCPU-minutes."]}}